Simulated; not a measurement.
{"series": "The electrons' wind on atoms that jump 2.70 Å into a vacancy of Ru", "what_changes": "the jumping element", "about": "These values are gathered from the members' own records, and the series may have further members that aren't given here. A pair of members is compared in the methods that have both. The methods disagree on it if two put it in opposite orders, each by more than any stated margin, and it's otherwise too close to tell if one is within that margin. Signs are counted likewise. A percentage is null where the mean size is within the margin. Agreement between methods doesn't show that they're right.", "quantities": [{"quantity": "the wind's coefficient K, in µΩ·cm, for a current along the jump", "methods_and_checks": ["By our own script, with one relaxation time, on Hamiltonians from plane-wave PAW DFT, for a named jump into a vacancy in the bulk. K is the current's work over the whole jump, divided by the jump's length, the charge e and the current density. It's negative where the atom is pushed along the electrons' flow, towards the anode, and K over the metal's resistivity is the wind's part of this jump's effective charge Z*. The field's direct force isn't in it. An element's measured Z* combines all the jumps that carry it through the crystal, and a solute's also has the flow of vacancies around it. This method missed its lab check. Against 14 firmly measured effective charges times resistivities, nearly all in noble or simple metals, the main method had the wrong sign in 1 (sodium, whose cold cell distorted), and erred by a factor of 1.7 on average, with a wrong sign counted as tenfold. Against 14 less certain ones it had the wrong sign in 4, and the factor was 3.3. In transition metals its sign was wrong in 3 of 4. Most measurements include the direct force, and laboratories differ severalfold. We found none for Ru, Mo, Rh, Ir, W or a compound."], "members": [{"member": "Mg", "note": "With its copies this jump leads only within layers. K's real sign may be the opposite, since this method often had the wrong sign against the few, uncertain measurements in transition metals.", "r²SCAN": 35.0, "PBEsol": 35.0, "RPBE": 36.0, "LAK": 36.0}, {"member": "Al", "note": "With its copies this jump leads only within layers. K's real sign may be the opposite, since this method often had the wrong sign against the few, uncertain measurements in transition metals.", "r²SCAN": 67.0, "PBEsol": 65.0, "RPBE": 68.0, "LAK": 68.0}, {"member": "Si", "note": "With its copies this jump leads only within layers. K's real sign may be the opposite, since this method often had the wrong sign against the few, uncertain measurements in transition metals.", "r²SCAN": 98.0, "PBEsol": 96.0, "RPBE": 99.0, "LAK": 100.0}, {"member": "Ti", "note": "With its copies this jump leads only within layers. K's real sign may be the opposite, since this method often had the wrong sign against the few, uncertain measurements in transition metals.", "r²SCAN": 77.0, "PBEsol": 72.0, "RPBE": 77.0, "LAK": 85.0}, {"member": "V", "note": "With its copies this jump leads only within layers. K's real sign may be the opposite, since this method often had the wrong sign against the few, uncertain measurements in transition metals.", "r²SCAN": 133.0, "PBEsol": 128.0, "RPBE": 135.0, "LAK": 140.0}, {"member": "Cr", "note": "With its copies this jump leads only within layers. K's real sign may be the opposite, since this method often had the wrong sign against the few, uncertain measurements in transition metals. The functionals differ widely here. A magnetic defect's scattering depends on how near each puts its spin-split levels to the Fermi level, so the first one's value is no surer than the others'.", "r²SCAN": 36.0, "PBEsol": 142.0, "RPBE": 82.0}, {"member": "Mn", "note": "With its copies this jump leads only within layers. K's real sign may be the opposite, since this method often had the wrong sign against the few, uncertain measurements in transition metals.", "r²SCAN": 20.0, "PBEsol": 14.0, "RPBE": 17.0}, {"member": "Co", "note": "With its copies this jump leads only within layers. K's real sign may be the opposite, since this method often had the wrong sign against the few, uncertain measurements in transition metals. The functionals differ widely here. A magnetic defect's scattering depends on how near each puts its spin-split levels to the Fermi level, so the first one's value is no surer than the others'.", "r²SCAN": 34.0, "PBEsol": 44.0, "RPBE": 74.0}, {"member": "Ni", "note": "With its copies this jump leads only within layers. K's real sign may be the opposite, since this method often had the wrong sign against the few, uncertain measurements in transition metals.", "r²SCAN": -24.0, "PBEsol": -24.0, "RPBE": -23.0, "LAK": -24.0}, {"member": "Cu", "note": "With its copies this jump leads only within layers. K's real sign may be the opposite, since this method often had the wrong sign against the few, uncertain measurements in transition metals.", "r²SCAN": 2.0, "PBEsol": 1.0, "RPBE": 3.0, "LAK": 4.0}, {"member": "Zn", "note": "With its copies this jump leads only within layers. K's real sign may be the opposite, since this method often had the wrong sign against the few, uncertain measurements in transition metals.", "r²SCAN": 37.0, "PBEsol": 36.0, "RPBE": 38.0, "LAK": 38.0}, {"member": "Ga", "note": "With its copies this jump leads only within layers. K's real sign may be the opposite, since this method often had the wrong sign against the few, uncertain measurements in transition metals.", "r²SCAN": 62.0, "PBEsol": 61.0, "RPBE": 64.0, "LAK": 64.0}, {"member": "Ge", "note": "With its copies this jump leads only within layers. K's real sign may be the opposite, since this method often had the wrong sign against the few, uncertain measurements in transition metals.", "r²SCAN": 86.0, "PBEsol": 85.0, "RPBE": 87.0, "LAK": 87.0}, {"member": "Zr", "note": "With its copies this jump leads only within layers. K's real sign may be the opposite, since this method often had the wrong sign against the few, uncertain measurements in transition metals.", "r²SCAN": 57.0, "PBEsol": 51.0, "RPBE": 57.0, "LAK": 65.0}, {"member": "Nb", "note": "With its copies this jump leads only within layers. K's real sign may be the opposite, since this method often had the wrong sign against the few, uncertain measurements in transition metals.", "r²SCAN": 108.0, "PBEsol": 102.0, "RPBE": 109.0, "LAK": 119.0}, {"member": "Mo", "note": "With its copies this jump leads only within layers. K's real sign may be the opposite, since this method often had the wrong sign against the few, uncertain measurements in transition metals.", "r²SCAN": 163.0, "PBEsol": 156.0, "RPBE": 165.0, "LAK": 175.0}, {"member": "Ru", "note": "With its copies this jump leads only within layers. K's real sign may be the opposite, since this method often had the wrong sign against the few, uncertain measurements in transition metals.", "r²SCAN": 128.0, "PBEsol": 126.0, "RPBE": 132.0, "LAK": 132.0}, {"member": "Rh", "note": "With its copies this jump leads only within layers. K's real sign may be the opposite, since this method often had the wrong sign against the few, uncertain measurements in transition metals.", "r²SCAN": 6.0, "PBEsol": 11.0, "RPBE": 13.0, "LAK": 2.0}, {"member": "Pd", "note": "With its copies this jump leads only within layers. K's real sign may be the opposite, since this method often had the wrong sign against the few, uncertain measurements in transition metals.", "r²SCAN": -35.0, "PBEsol": -34.0, "RPBE": -32.0, "LAK": -35.0}, {"member": "Ag", "note": "With its copies this jump leads only within layers. K's real sign may be the opposite, since this method often had the wrong sign against the few, uncertain measurements in transition metals.", "r²SCAN": -3.0, "PBEsol": -5.0, "RPBE": -2.0, "LAK": 0.0}, {"member": "In", "note": "With its copies this jump leads only within layers. K's real sign may be the opposite, since this method often had the wrong sign against the few, uncertain measurements in transition metals.", "r²SCAN": 57.0, "PBEsol": 56.0, "RPBE": 58.0, "LAK": 59.0}, {"member": "Sn", "note": "With its copies this jump leads only within layers. K's real sign may be the opposite, since this method often had the wrong sign against the few, uncertain measurements in transition metals.", "r²SCAN": 83.0, "PBEsol": 82.0, "RPBE": 85.0, "LAK": 84.0}, {"member": "Sb", "note": "With its copies this jump leads only within layers. K's real sign may be the opposite, since this method often had the wrong sign against the few, uncertain measurements in transition metals.", "r²SCAN": 107.0, "PBEsol": 107.0, "RPBE": 109.0, "LAK": 108.0}, {"member": "Hf", "note": "With its copies this jump leads only within layers. K's real sign may be the opposite, since this method often had the wrong sign against the few, uncertain measurements in transition metals.", "r²SCAN": 60.0, "PBEsol": 54.0, "RPBE": 60.0, "LAK": 68.0}, {"member": "Ta", "note": "With its copies this jump leads only within layers. K's real sign may be the opposite, since this method often had the wrong sign against the few, uncertain measurements in transition metals.", "r²SCAN": 104.0, "PBEsol": 98.0, "RPBE": 104.0, "LAK": 113.0}, {"member": "W", "note": "With its copies this jump leads only within layers. K's real sign may be the opposite, since this method often had the wrong sign against the few, uncertain measurements in transition metals.", "r²SCAN": 151.0, "PBEsol": 145.0, "RPBE": 152.0, "LAK": 160.0}, {"member": "Re", "note": "With its copies this jump leads only within layers. K's real sign may be the opposite, since this method often had the wrong sign against the few, uncertain measurements in transition metals.", "r²SCAN": 184.0, "PBEsol": 177.0, "RPBE": 185.0, "LAK": 194.0}, {"member": "Ir", "note": "With its copies this jump leads only within layers. K's real sign may be the opposite, since this method often had the wrong sign against the few, uncertain measurements in transition metals.", "r²SCAN": 47.0, "PBEsol": 53.0, "RPBE": 54.0, "LAK": 47.0}, {"member": "Pt", "note": "With its copies this jump leads only within layers. K's real sign may be the opposite, since this method often had the wrong sign against the few, uncertain measurements in transition metals.", "r²SCAN": -29.0, "PBEsol": -25.0, "RPBE": -25.0, "LAK": -31.0}], "agreement": {"margin": 20.0, "all methods": {"on_each_member's_sign": {"agree": 25, "disagree": 0, "too_close_to_tell": 4}, "on_each_pair's_order": {"agree": 301, "disagree": 12, "too_close_to_tell": 93}}, "PBEsol against r²SCAN": {"on_each_member's_sign": {"agree": 25, "disagree": 0, "too_close_to_tell": 4}, "on_each_pair's_order": {"agree": 312, "disagree": 12, "too_close_to_tell": 82}, "mean_difference": 2.0, "mean_absolute_difference_as_percent_of_the_mean_size": 10.1, "mean_absolute_difference_in_changes_between_members_as_percent_of_their_mean_size": 17.7}, "RPBE against r²SCAN": {"on_each_member's_sign": {"agree": 25, "disagree": 0, "too_close_to_tell": 4}, "on_each_pair's_order": {"agree": 323, "disagree": 3, "too_close_to_tell": 80}, "mean_difference": 4.48, "mean_absolute_difference_as_percent_of_the_mean_size": 6.7, "mean_absolute_difference_in_changes_between_members_as_percent_of_their_mean_size": 11.0}, "LAK against r²SCAN": {"on_each_member's_sign": {"agree": 23, "disagree": 0, "too_close_to_tell": 3}, "on_each_pair's_order": {"agree": 269, "disagree": 0, "too_close_to_tell": 56}, "mean_difference": 3.73, "mean_absolute_difference_as_percent_of_the_mean_size": 5.6, "mean_absolute_difference_in_changes_between_members_as_percent_of_their_mean_size": 7.1}}}]}